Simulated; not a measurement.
{"formula": "CoSb3", "space_group": "Im-3", "property": "relaxed structure and ground state", "method": {"name": "r²SCAN+rVV10", "program": "dft", "spin_orbit_shift_from": {"band gap": "r²SCAN+rVV10+SOC", "formation energy": "r²SCAN+rVV10+SOC"}, "in_general": "The crystal is relaxed with density functional theory in a plane-wave PAW code, using r²SCAN+rVV10, with spin. That is r²SCAN, a meta-GGA functional, with the nonlocal rVV10 term for dispersion forces. DFT starts from a learned potential's guess (PET-MAD or PET-OMat) where that lies near the starting structure, and from the starting structure too where the guess goes far. A few collinear magnetic orders are tried wherever a moment survives, and the relaxation keeps the starting symmetry unless such an order lowers it. All this is at 0 K, for perfectly ordered crystals, without zero-point energy, spin–orbit coupling or a Hubbard U.", "caveats": ["r²SCAN puts the magnetic metals Cr, Fe and Co too low in energy beside many of their compounds, so one that has been made can seem unstable, most of all where that element is among its competing phases. In our tests, the formation energies of CoSb, Co₂P, Zr₂Co, HfCo₂, FeGe, FeSi and Cr₃Si lay about 0.1 to 0.2 eV per atom above measured ones, but those of Pt's alloys with Cr or Fe (CrPt₃, FePt, FePt₃ and Fe₃Pt) lay about as far below."]}, "notes": ["r²SCAN puts the magnetic metals Cr, Fe and Co too low in energy beside many of their compounds, so one that has been made can seem unstable, most of all where that element is among its competing phases. In our tests, the formation energies of CoSb, Co₂P, Zr₂Co, HfCo₂, FeGe, FeSi and Cr₃Si lay about 0.1 to 0.2 eV per atom above measured ones, but those of Pt's alloys with Cr or Fe (CrPt₃, FePt, FePt₃ and Fe₃Pt) lay about as far below."], "structure": {"cell": {"a": 9.02}, "sites": [["Co", "8c", 0.25, 0.25, 0.25], ["Sb", "24g", 0, 0.1586, 0.3339]], "relaxed_in": "r²SCAN+rVV10", "starting_structure": "a measured one from the Crystallography Open Database", "before_relaxation": {"space_group": "Im-3", "cell": {"a": 9.035}, "sites": [["Co", "8c", 0.25, 0.25, 0.25], ["Sb", "24g", 0, 0.1602, 0.3351]]}}, "values": {"volume_Å3_per_atom": 22.93, "density_g_per_cm3": 7.68, "formation_energy_eV_per_atom": -0.152, "cohesive_energy_eV_per_atom": 3.5, "band_gap_eV": 0.48, "least_direct_gap_eV": 0.48, "formation_energy_with_spin_orbit_eV_per_atom": -0.148, "band_gap_with_spin_orbit_eV": 0.45, "magnetic_order": "none"}, "measured": ["Measured at an unlisted temperature: a = 9.035 Å (Acta Chemica Scandinavica A 28, 99, 1974; COD 9015513). The relaxed volume is 0.5% smaller. In the measured cell, the relaxed fractional coordinates put every atom within 0.02 Å of its measured place."], "notes_on_the_results": {"notes": ["Relaxed CoSb₃: space group Im-3, 16 atoms in the primitive cell, 22.93 Å³ per atom, 7.68 g/cm³", "Neighbours: Co has 6 Sb at 2.52 Å [octahedron, angles 86 to 94°]. Sb has 2 Co at 2.52 Å (127° apart) and 2 Sb at 2.86 and 3.00 Å.", "Formation energy: −0.152 eV per atom, from ferromagnetic fcc Co (space group Fm-3m, lower in r²SCAN+rVV10 than its usual form) and rhombohedral Sb (space group R-3m).", "Magnetism: no moments survive from a start with parallel spins.", "Band gap (r²SCAN+rVV10): 0.48 eV, direct, at Γ.", "Band gap in r²SCAN+rVV10, with spin–orbit coupling: 0.45 eV, against 0.48 eV without it. With it the gap is direct, or nearly so.", "In r²SCAN+rVV10 the coupling raises the formation energy by 0.004 eV per atom, to −0.148."]}, "run_times": {"this_calculation": ["r²SCAN+rVV10 single point, 4 runs (16 atoms): from 22 s (128 k-points) to 44 s (3×3×3 k-mesh, spin-polarised) on 4 vCPUs, summing to 2.1 min.", "r²SCAN+rVV10 relaxation (16 atoms, 4×4×4 k-mesh, 5 steps): 29 s on 16 vCPUs (Intel Xeon).", "r²SCAN+rVV10 single point with band energies (16 atoms, 4×4×4 k-mesh, bands at 38 k-points): 10 s on 16 vCPUs (AMD EPYC).", "r²SCAN+rVV10 single point with band energies (16 atoms, 4×4×4 k-mesh, bands at 16 k-points): 37 s on 4 vCPUs (AMD EPYC).", "r²SCAN+rVV10+SOC single point with band energies (16 atoms, 32 k-points, bands at 8 k-points): 1.9 min on 16 vCPUs (Intel Xeon).", "Together these used 51 vCPU-minutes."]}}